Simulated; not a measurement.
{"material": "amorphous Ba₀.₆Y₀.₄O₁.₂ on SiGe₃", "family": "amorphous insulators on silicon, germanium and other cubic channels", "design": {"channel": "SiGe3", "host": "Ba", "guest": "Y", "share": 0.4, "nitrogen": 0}, "what": "one periodic stack of amorphous Ba₀.₆Y₀.₄O₁.₂ and SiGe₃(001), with two interfaces", "formula": "Ba30Y20Ge64O76Si24", "method": "A stack is periodic, with two abrupt interfaces on SiGe₃(001), and has no native oxide, interlayer, hydrogen or fixed charge. The insulator has just enough extra anions to take the electrons of the faces' cut bonds. The channel is an unstrained, ordered cell of eight atoms, and not a random alloy. The insulator was melted and quenched between the faces by the learned potential PET-MAD, with every mass set to 25 u, under restraints that keep the channel whole, its back bonds free of anions, the anions apart and the film unpolarised. Then r²SCAN relaxed it for up to about eight steps at one k-point, with the channel's inner planes held, and lined up the two sides by the potentials at their atoms. The insulator's edges are medians over 6 cells of the glass alone, which PET-MAD quenched and r²SCAN relaxed. They are from PBE0 with 1/ε∞ of exact exchange, in one snapshot of PET-MAD's zero-point and 300 K vibrations. The channel's edges are HSE06's at r²SCAN's lattice, with the valence edge raised as spin–orbit coupling raises r²SCAN's. The code is our DFT code, but for the channel's lattice and spin–orbit shift and the glass's ε∞, which are VASP's.", "check_against_measurements": {"summary": "This method failed its check, against internal photoemission from one group on 12 channels and photoemission from seven groups on silicon. Between channels, a change in the insulator's conduction edge over the channel's valence edge was 0.68 eV off (root mean square), where 0.5 was allowed and predicting no change gives 0.70. A change of insulator was 0.69 eV off for electrons, against 0.64, and 0.87 for holes, against 0.92. Without silica, both were about twice as far off as predicting no change. Against internal photoemission, the conduction edges of insulators other than silica lay 0.5 eV too low on silicon, on average, and 0.5 eV too high on germanium. Barriers for holes were 0.7 eV too high on average, and Al₂O₃'s and HfO₂'s on silicon 0.9 to 2.3 eV too high. Nine of the alloy channels weren't compared, SiGe among them. The channel's gap, which the barrier for electrons subtracts, is unchecked, as are the density, the permittivity and the bonds.", "properties": {}}, "caveats": ["The potential feels no long-range field, and it sets where the ions near the interface end up, and so the interface's dipole. Melting eight pairs again in r²SCAN moved their mean barriers by up to 0.7 eV, and the standard errors leave that out.", "A stack has a gap if r²SCAN gives it over 0.3 eV at its one k-point. The others are averaged in, and the mean is unsound if they are the majority.", "By our own rule, a cell is partly crystallised if its cations' strongest Bragg peak is over half a perfect crystal's. Glassy ones have 0.15 to 0.4 of it, and some lie between.", "The hybrid's gaps of these glasses can miss those of real films by about 2 eV either way. Silica's is 9.9 eV against a measured 8.9 (Afanas'ev and Stesmans, 2000)."], "this_stack": {"electron_barrier_ev": 2.325, "hole_barrier_ev": 1.281, "r2scan_gap_at_one_k_point_ev": 1.173}, "mean_of_all_stacks": {"electron_barrier_ev": 1.89, "hole_barrier_ev": 1.717, "percent_with_a_gap": 70.0}, "partly_crystallised": false, "strongest_bragg_peak_of_the_cations": 0.21, "mean_atom_of_the_channel_faces": {"bonds_to_insulator_anions": 2.0, "bonds_to_insulator_cations": 0.0, "bonds_along_the_face": 0.0, "share_with_under_four_bonds": 0.0}, "largest_force_left_ev_angstrom": 0.282, "quench_ps": 13.8, "structure_from_learned_potential": {"lattice_angstrom": [[11.229, 0.0, 0.0], [0.0, 11.229, 0.0], [0.0, 0.0, 37.017]], "sites_fractional": [["Ge", 0.0269, 0.0233, 0.3793], ["Ge", 0.2394, 0.2456, 0.3774], ["Ge", 0.9832, 0.4915, 0.3768], ["Ge", 0.2697, 0.78, 0.3779], ["Ge", 0.4848, 0.9933, 0.3771], ["Ge", 0.7731, 0.2796, 0.3794], ["Ge", 0.5269, 0.5294, 0.3805], ["Ge", 0.7407, 0.739, 0.3735], ["Ge", 0.3744, 0.1308, 0.339], ["Ge", 0.3774, 0.629, 0.3425], ["Ge", 0.8766, 0.1296, 0.3427], ["Ge", 0.8748, 0.6236, 0.3366], ["Si", 0.1267, 0.3827, 0.341], ["Si", 0.1292, 0.8836, 0.3396], ["Si", 0.6297, 0.3846, 0.3418], ["Si", 0.6263, 0.883, 0.3403], ["Si", 0.2516, 0.0027, 0.3026], ["Si", 0.2521, 0.5033, 0.3048], ["Si", 0.7526, 0.0036, 0.3046], ["Si", 0.7484, 0.4989, 0.3022], ["Ge", 0.0037, 0.2534, 0.3039], ["Ge", 0.0049, 0.7552, 0.3032], ["Ge", 0.506, 0.257, 0.3043], ["Ge", 0.5025, 0.7541, 0.3037], ["Ge", 0.1264, 0.1236, 0.2654], ["Ge", 0.3736, 0.3764, 0.2654], ["Ge", 0.1264, 0.6236, 0.2654], ["Ge", 0.3736, 0.8764, 0.2654], ["Ge", 0.6264, 0.1236, 0.2654], ["Ge", 0.8736, 0.3764, 0.2654], ["Ge", 0.6264, 0.6236, 0.2654], ["Ge", 0.8736, 0.8764, 0.2654], ["Ge", 0.0014, 0.9986, 0.2267], ["Ge", 0.2486, 0.2514, 0.2267], ["Ge", 0.0014, 0.4986, 0.2267], ["Ge", 0.2486, 0.7514, 0.2267], ["Ge", 0.5014, 0.9986, 0.2267], ["Ge", 0.7486, 0.2514, 0.2267], ["Ge", 0.5014, 0.4986, 0.2267], ["Ge", 0.7486, 0.7514, 0.2267], ["Ge", 0.3736, 0.1236, 0.1887], ["Ge", 0.3736, 0.6236, 0.1887], ["Ge", 0.8736, 0.1236, 0.1887], ["Ge", 0.8736, 0.6236, 0.1887], ["Si", 0.1264, 0.3764, 0.1887], ["Si", 0.1264, 0.8764, 0.1887], ["Si", 0.6264, 0.3764, 0.1887], ["Si", 0.6264, 0.8764, 0.1887], ["Si", 0.2486, 0.9986, 0.1517], ["Si", 0.2486, 0.4986, 0.1517], ["Si", 0.7486, 0.9986, 0.1517], ["Si", 0.7486, 0.4986, 0.1517], ["Ge", 0.0014, 0.2514, 0.1517], ["Ge", 0.0014, 0.7514, 0.1517], ["Ge", 0.5014, 0.2514, 0.1517], ["Ge", 0.5014, 0.7514, 0.1517], ["Ge", 0.1264, 0.1236, 0.1138], ["Ge", 0.3736, 0.3764, 0.1138], ["Ge", 0.1264, 0.6236, 0.1138], ["Ge", 0.3736, 0.8764, 0.1138], ["Ge", 0.6264, 0.1236, 0.1138], ["Ge", 0.8736, 0.3764, 0.1138], ["Ge", 0.6264, 0.6236, 0.1138], ["Ge", 0.8736, 0.8764, 0.1138], ["Ge", 0.9971, 0.0041, 0.0746], ["Ge", 0.2477, 0.2518, 0.0751], ["Ge", 0.9957, 0.5041, 0.0736], ["Ge", 0.2488, 0.7522, 0.0745], ["Ge", 0.5055, 0.9937, 0.0731], ["Ge", 0.7486, 0.2519, 0.0729], ["Ge", 0.5034, 0.4977, 0.0757], ["Ge", 0.7493, 0.7513, 0.0739], ["Ge", 0.3702, 0.1172, 0.038], ["Ge", 0.3772, 0.6223, 0.0385], ["Ge", 0.8688, 0.1224, 0.0334], ["Ge", 0.8647, 0.623, 0.0333], ["Si", 0.1264, 0.3836, 0.0378], ["Si", 0.1236, 0.8807, 0.0382], ["Si", 0.6267, 0.3811, 0.0358], ["Si", 0.6343, 0.8739, 0.0332], ["Si", 0.2255, 0.0181, 0.0011], ["Si", 0.2681, 0.4868, 0.0021], ["Si", 0.7713, 0.979, 0.994], ["Si", 0.7253, 0.5137, 0.9945], ["Ge", 0.0196, 0.244, 0.9997], ["Ge", 0.9826, 0.7766, 0.0], ["Ge", 0.4786, 0.2651, 0.0032], ["Ge", 0.5207, 0.7227, 0.9987], ["Ba", 0.7809, 0.5848, 0.4599], ["O", 0.222, 0.1542, 0.6349], ["Y", 0.0926, 0.4516, 0.732], ["O", 0.3076, 0.5396, 0.6074], ["O", 0.8744, 0.392, 0.3954], ["O", 0.5812, 0.8981, 0.6523], ["Y", 0.7273, 0.6144, 0.5567], ["Ba", 0.6686, 0.9426, 0.7209], ["O", 0.7267, 0.3392, 0.7761], ["O", 0.5108, 0.2264, 0.9585], ["O", 0.824, 0.316, 0.8514], ["O", 0.2353, 0.0784, 0.7214], ["O", 0.0713, 0.8691, 0.7548], ["O", 0.1906, 0.8183, 0.6459], ["O", 0.7059, 0.0118, 0.7872], ["Ba", 0.6199, 0.3335, 0.6369], ["O", 0.6967, 0.5857, 0.8098], ["O", 0.371, 0.8927, 0.3934], ["Y", 0.5381, 0.1113, 0.535], ["O", 0.4652, 0.8951, 0.7524], ["O", 0.5841, 0.3414, 0.8872], ["Ba", 0.4449, 0.6716, 0.8642], ["O", 0.7429, 0.0422, 0.8658], ["O", 0.0488, 0.7392, 0.9578], ["O", 0.7971, 0.4573, 0.9615], ["O", 0.0536, 0.2573, 0.7162], ["O", 0.8908, 0.7135, 0.567], ["Ba", 0.2611, 0.5228, 0.4484], ["Y", 0.207, 0.6114, 0.6574], ["Ba", 0.0457, 0.5815, 0.532], ["O", 0.4834, 0.9635, 0.565], ["Ba", 0.8836, 0.8805, 0.5245], ["Y", 0.0442, 0.0626, 0.7434], ["O", 0.5676, 0.8157, 0.8305], ["Y", 0.1766, 0.18, 0.9288], ["Ba", 0.4178, 0.1591, 0.7597], ["O", 0.2805, 0.5544, 0.5136], ["O", 0.1388, 0.1294, 0.3925], ["Ba", 0.354, 0.9689, 0.6262], ["O", 0.4766, 0.4885, 0.4231], ["O", 0.4456, 0.4563, 0.8404], ["O", 0.999, 0.6452, 0.6425], ["Ba", 0.5163, 0.2731, 0.446], ["Y", 0.24, 0.2456, 0.6882], ["O", 0.1433, 0.6322, 0.715], ["O", 0.9968, 0.8224, 0.8506], ["O", 0.1319, 0.478, 0.7913], ["O", 0.4072, 0.1496, 0.493], ["O", 0.8447, 0.2835, 0.6438], ["O", 0.8187, 0.7874, 0.4118], ["O", 0.2307, 0.5558, 0.9651], ["Ba", 0.4971, 0.0053, 0.9356], ["O", 0.9016, 0.5091, 0.7276], ["O", 0.7139, 0.7377, 0.5057], ["O", 0.0888, 0.0825, 0.8903], ["O", 0.3374, 0.676, 0.8034], ["Y", 0.4474, 0.4675, 0.7069], ["O", 0.7181, 0.0326, 0.9578], ["Ba", 0.2796, 0.0507, 0.4494], ["Y", 0.0151, 0.7647, 0.428], ["Y", 0.6531, 0.4081, 0.8308], ["Y", 0.3356, 0.6443, 0.5625], ["O", 0.1355, 0.1286, 0.99], ["O", 0.6272, 0.2053, 0.5775], ["Y", 0.7149, 0.5304, 0.7498], ["O", 0.449, 0.7673, 0.9583], ["O", 0.7893, 0.4805, 0.5186], ["Ba", 0.9957, 0.1075, 0.646], ["Y", 0.5179, 0.7306, 0.7783], ["Y", 0.5827, 0.0101, 0.8358], ["O", 0.5197, 0.049, 0.42], ["O", 0.9801, 0.7314, 0.4803], ["O", 0.9705, 0.1503, 0.7912], ["O", 0.7234, 0.2209, 0.4199], ["O", 0.6176, 0.6034, 0.9804], ["O", 0.5665, 0.2037, 0.82], ["O", 0.7051, 0.7342, 0.7451], ["O", 0.535, 0.6792, 0.5655], ["O", 0.1694, 0.7478, 0.5646], ["O", 0.7517, 0.4945, 0.6036], ["Ba", 0.2209, 0.3406, 0.5964], ["O", 0.9288, 0.9573, 0.5976], ["Ba", 0.0761, 0.2972, 0.8304], ["Y", 0.0372, 0.794, 0.6055], ["O", 0.435, 0.2848, 0.6815], ["Ba", 0.9463, 0.7372, 0.7072], ["Ba", 0.5242, 0.8217, 0.5126], ["O", 0.64, 0.6346, 0.3944], ["Ba", 0.755, 0.2415, 0.9129], ["O", 0.278, 0.305, 0.9007], ["Ba", 0.5755, 0.6738, 0.6454], ["Ba", 0.0061, 0.5167, 0.9389], ["Ba", 0.2731, 0.8402, 0.7193], ["Ba", 0.7986, 0.8017, 0.8117], ["O", 0.3013, 0.2645, 0.8098], ["O", 0.0224, 0.2889, 0.9531], ["O", 0.2971, 0.2807, 0.42], ["O", 0.8985, 0.0327, 0.7048], ["Ba", 0.1095, 0.6996, 0.8005], ["O", 0.2665, 0.9706, 0.9613], ["O", 0.1352, 0.4193, 0.6603], ["Y", 0.4175, 0.2568, 0.8567], ["O", 0.6395, 0.4828, 0.6935], ["Y", 0.9346, 0.4606, 0.6321], ["Y", 0.2495, 0.7636, 0.9494], ["Y", 0.3335, 0.4672, 0.7914], ["Ba", 0.2072, 0.9403, 0.8526], ["Ba", 0.4497, 0.437, 0.9288], ["O", 0.9993, 0.9663, 0.423], ["O", 0.0125, 0.4045, 0.5816], ["Ba", 0.696, 0.9898, 0.6055], ["O", 0.4226, 0.055, 0.8722], ["O", 0.4995, 0.5343, 0.7596], ["Ba", 0.744, 0.0042, 0.4407], ["O", 0.8775, 0.8853, 0.982], ["O", 0.3585, 0.3762, 0.9919], ["O", 0.2136, 0.7451, 0.4211], ["O", 0.2651, 0.7695, 0.8954], ["O", 0.0283, 0.566, 0.4159], ["Ba", 0.8305, 0.2748, 0.7155], ["Y", 0.7881, 0.1747, 0.8097], ["Ba", 0.9131, 0.9355, 0.9012], ["O", 0.6827, 0.0248, 0.5059], ["O", 0.3915, 0.6285, 0.6792], ["O", 0.2904, 0.3859, 0.7352], ["Ba", 0.8229, 0.3062, 0.5577]]}, "structure_after_r2scan": {"lattice_angstrom": [[11.229, 0.0, 0.0], [0.0, 11.229, 0.0], [0.0, 0.0, 37.017]], "sites_fractional": [["Ge", 0.0257, 0.0179, 0.3799], ["Ge", 0.236, 0.2396, 0.3776], ["Ge", 0.9808, 0.4852, 0.3761], ["Ge", 0.2679, 0.7755, 0.3785], ["Ge", 0.4819, 0.9888, 0.3768], ["Ge", 0.7708, 0.2735, 0.3801], ["Ge", 0.5237, 0.5249, 0.3806], ["Ge", 0.738, 0.7334, 0.3742], ["Ge", 0.3718, 0.1265, 0.3389], ["Ge", 0.3752, 0.6255, 0.3428], ["Ge", 0.8755, 0.1251, 0.3432], ["Ge", 0.8724, 0.6204, 0.3368], ["Si", 0.1261, 0.3784, 0.341], ["Si", 0.129, 0.8806, 0.34], ["Si", 0.6288, 0.3805, 0.3425], ["Si", 0.6263, 0.8795, 0.3408], ["Si", 0.2497, 0.0004, 0.3022], ["Si", 0.2505, 0.501, 0.3043], ["Si", 0.7511, 0.0014, 0.3043], ["Si", 0.7462, 0.4962, 0.3021], ["Ge", 0.002, 0.2505, 0.3039], ["Ge", 0.0033, 0.7534, 0.3032], ["Ge", 0.5042, 0.2548, 0.3041], ["Ge", 0.501, 0.7521, 0.3038], ["Ge", 0.1264, 0.1236, 0.2654], ["Ge", 0.3736, 0.3764, 0.2654], ["Ge", 0.1264, 0.6236, 0.2654], ["Ge", 0.3736, 0.8764, 0.2654], ["Ge", 0.6264, 0.1236, 0.2654], ["Ge", 0.8736, 0.3764, 0.2654], ["Ge", 0.6264, 0.6236, 0.2654], ["Ge", 0.8736, 0.8764, 0.2654], ["Ge", 0.0014, 0.9986, 0.2267], ["Ge", 0.2486, 0.2514, 0.2267], ["Ge", 0.0014, 0.4986, 0.2267], ["Ge", 0.2486, 0.7514, 0.2267], ["Ge", 0.5014, 0.9986, 0.2267], ["Ge", 0.7486, 0.2514, 0.2267], ["Ge", 0.5014, 0.4986, 0.2267], ["Ge", 0.7486, 0.7514, 0.2267], ["Ge", 0.3736, 0.1236, 0.1887], ["Ge", 0.3736, 0.6236, 0.1887], ["Ge", 0.8736, 0.1236, 0.1887], ["Ge", 0.8736, 0.6236, 0.1887], ["Si", 0.1264, 0.3764, 0.1887], ["Si", 0.1264, 0.8764, 0.1887], ["Si", 0.6264, 0.3764, 0.1887], ["Si", 0.6264, 0.8764, 0.1887], ["Si", 0.2486, 0.9986, 0.1517], ["Si", 0.2486, 0.4986, 0.1517], ["Si", 0.7486, 0.9986, 0.1517], ["Si", 0.7486, 0.4986, 0.1517], ["Ge", 0.0014, 0.2514, 0.1517], ["Ge", 0.0014, 0.7514, 0.1517], ["Ge", 0.5014, 0.2514, 0.1517], ["Ge", 0.5014, 0.7514, 0.1517], ["Ge", 0.1264, 0.1236, 0.1138], ["Ge", 0.3736, 0.3764, 0.1138], ["Ge", 0.1264, 0.6236, 0.1138], ["Ge", 0.3736, 0.8764, 0.1138], ["Ge", 0.6264, 0.1236, 0.1138], ["Ge", 0.8736, 0.3764, 0.1138], ["Ge", 0.6264, 0.6236, 0.1138], ["Ge", 0.8736, 0.8764, 0.1138], ["Ge", 0.9971, 0.0041, 0.0749], ["Ge", 0.2491, 0.2495, 0.0751], ["Ge", 0.9988, 0.5011, 0.0742], ["Ge", 0.2503, 0.75, 0.0753], ["Ge", 0.5045, 0.9945, 0.0741], ["Ge", 0.7493, 0.2513, 0.0735], ["Ge", 0.504, 0.4969, 0.076], ["Ge", 0.7497, 0.7504, 0.0752], ["Ge", 0.3716, 0.1157, 0.0374], ["Ge", 0.3764, 0.6204, 0.0387], ["Ge", 0.8669, 0.121, 0.0334], ["Ge", 0.8659, 0.6207, 0.0357], ["Si", 0.1292, 0.3813, 0.0375], ["Si", 0.1247, 0.8771, 0.0395], ["Si", 0.629, 0.3809, 0.0364], ["Si", 0.6329, 0.8731, 0.0354], ["Si", 0.2242, 0.0137, 0.0019], ["Si", 0.2745, 0.4807, 0.0015], ["Si", 0.7703, 0.9712, 0.9956], ["Si", 0.7266, 0.5183, 0.996], ["Ge", 0.0186, 0.2406, 0.0005], ["Ge", 0.9835, 0.7701, 0.0027], ["Ge", 0.4858, 0.2618, 0.0036], ["Ge", 0.5196, 0.7265, 0.0004], ["Ba", 0.7788, 0.5578, 0.4581], ["O", 0.1939, 0.1172, 0.6314], ["Y", 0.0688, 0.4104, 0.7291], ["O", 0.301, 0.5123, 0.6081], ["O", 0.8732, 0.386, 0.3954], ["O", 0.5443, 0.8563, 0.6507], ["Y", 0.7103, 0.573, 0.5541], ["Ba", 0.6419, 0.8971, 0.7194], ["O", 0.6939, 0.292, 0.7701], ["O", 0.5232, 0.2166, 0.9606], ["O", 0.7956, 0.2653, 0.8444], ["O", 0.2112, 0.0373, 0.7175], ["O", 0.0487, 0.8324, 0.7524], ["O", 0.1651, 0.7803, 0.6447], ["O", 0.6915, 0.9552, 0.7878], ["Ba", 0.5996, 0.2944, 0.6341], ["O", 0.6762, 0.5326, 0.807], ["O", 0.3722, 0.8852, 0.394], ["Y", 0.5223, 0.0766, 0.5328], ["O", 0.4407, 0.8561, 0.7533], ["O", 0.5619, 0.2788, 0.8835], ["Ba", 0.4139, 0.6323, 0.8616], ["O", 0.6911, 0.9937, 0.873], ["O", 0.0471, 0.7248, 0.9613], ["O", 0.7997, 0.4658, 0.9628], ["O", 0.031, 0.2168, 0.7126], ["O", 0.8759, 0.6686, 0.5648], ["Ba", 0.2539, 0.5093, 0.4468], ["Y", 0.1846, 0.5755, 0.6565], ["Ba", 0.0318, 0.5442, 0.5296], ["O", 0.4548, 0.9265, 0.5594], ["Ba", 0.8624, 0.8455, 0.5241], ["Y", 0.0194, 0.0226, 0.739], ["O", 0.5451, 0.7631, 0.8275], ["Y", 0.1508, 0.1393, 0.9288], ["Ba", 0.3874, 0.1181, 0.7565], ["O", 0.27, 0.5259, 0.5126], ["O", 0.133, 0.1273, 0.3939], ["Ba", 0.3237, 0.9307, 0.6223], ["O", 0.4741, 0.4838, 0.4233], ["O", 0.4189, 0.4093, 0.8405], ["O", 0.9781, 0.6056, 0.6413], ["Ba", 0.5155, 0.271, 0.4477], ["Y", 0.2141, 0.2056, 0.6849], ["O", 0.117, 0.5931, 0.7142], ["O", 0.9716, 0.7766, 0.8508], ["O", 0.1053, 0.4369, 0.7886], ["O", 0.4014, 0.1447, 0.4919], ["O", 0.8284, 0.2479, 0.6401], ["O", 0.8151, 0.7783, 0.413], ["O", 0.2331, 0.5461, 0.9646], ["Ba", 0.4995, 0.9998, 0.9287], ["O", 0.8769, 0.4666, 0.7254], ["O", 0.7003, 0.6974, 0.5045], ["O", 0.0535, 0.0459, 0.891], ["O", 0.3111, 0.6296, 0.802], ["Y", 0.4202, 0.4241, 0.7055], ["O", 0.7162, 0.0171, 0.9587], ["Ba", 0.2797, 0.0434, 0.4487], ["Y", 0.0108, 0.7542, 0.4284], ["Y", 0.6216, 0.359, 0.8256], ["Y", 0.3213, 0.6142, 0.5617], ["O", 0.1307, 0.1221, 0.9929], ["O", 0.6148, 0.1543, 0.5772], ["Y", 0.689, 0.4852, 0.7461], ["O", 0.4458, 0.7758, 0.9614], ["O", 0.7729, 0.4402, 0.5154], ["Ba", 0.9696, 0.0656, 0.6416], ["Y", 0.4899, 0.684, 0.7753], ["Y", 0.5567, 0.9583, 0.8322], ["O", 0.5163, 0.0488, 0.419], ["O", 0.9705, 0.707, 0.4794], ["O", 0.9408, 0.1132, 0.7853], ["O", 0.7222, 0.217, 0.421], ["O", 0.6226, 0.6129, 0.9834], ["O", 0.539, 0.1528, 0.8146], ["O", 0.6732, 0.6876, 0.7431], ["O", 0.521, 0.6466, 0.5643], ["O", 0.1512, 0.7078, 0.5642], ["O", 0.7357, 0.4512, 0.6001], ["Ba", 0.2109, 0.3083, 0.5958], ["O", 0.9039, 0.9134, 0.5941], ["Ba", 0.041, 0.2553, 0.8255], ["Y", 0.0144, 0.7519, 0.6035], ["O", 0.408, 0.2487, 0.6769], ["Ba", 0.9221, 0.697, 0.7048], ["Ba", 0.5095, 0.781, 0.5078], ["O", 0.6344, 0.6318, 0.3947], ["Ba", 0.7467, 0.2043, 0.9074], ["O", 0.2756, 0.2447, 0.9031], ["Ba", 0.5379, 0.6296, 0.6432], ["Ba", 0.0071, 0.5078, 0.9381], ["Ba", 0.2511, 0.8031, 0.7161], ["Ba", 0.7747, 0.7442, 0.8093], ["O", 0.2698, 0.2212, 0.8085], ["O", 0.0157, 0.2757, 0.9536], ["O", 0.2956, 0.2765, 0.4196], ["O", 0.8709, 0.9913, 0.7016], ["Ba", 0.0861, 0.6597, 0.7957], ["O", 0.2551, 0.967, 0.9611], ["O", 0.1179, 0.3837, 0.6585], ["Y", 0.393, 0.2035, 0.8528], ["O", 0.6104, 0.4421, 0.6907], ["Y", 0.9176, 0.4227, 0.6288], ["Y", 0.2471, 0.754, 0.951], ["Y", 0.3059, 0.421, 0.7901], ["Ba", 0.1757, 0.903, 0.8517], ["Ba", 0.4339, 0.3923, 0.9217], ["O", 0.9959, 0.9568, 0.4227], ["O", 0.0013, 0.3684, 0.579], ["Ba", 0.6637, 0.9318, 0.6017], ["O", 0.3947, 0.0053, 0.8666], ["O", 0.4743, 0.4826, 0.7594], ["Ba", 0.7363, 0.9943, 0.4397], ["O", 0.8779, 0.8778, 0.9853], ["O", 0.3694, 0.375, 0.9921], ["O", 0.2106, 0.7385, 0.4212], ["O", 0.249, 0.7436, 0.8975], ["O", 0.0281, 0.5576, 0.4152], ["Ba", 0.8098, 0.2345, 0.7101], ["Y", 0.7565, 0.1333, 0.8014], ["Ba", 0.8799, 0.894, 0.8997], ["O", 0.6632, 0.9856, 0.5032], ["O", 0.3634, 0.5929, 0.6825], ["O", 0.2654, 0.3402, 0.7339], ["Ba", 0.8082, 0.2662, 0.5572]]}, "definitions": "The barrier for holes is the channel's valence edge less the insulator's, and that for electrons is the insulator's conduction edge less the channel's. By our own rule, the glass's valence edge passes over one filled level for every 20 anions, which in oxides usually puts it 0.2 to 0.7 eV under the highest, and with nitrogen can put it further. Its conduction edge passes over up to as many empty levels that are spread over fewer than ten atoms.", "run_times": ["r²SCAN and HSE06 on the channel's crystal in our DFT code (8 atoms): 227 s on 16 vCPUs (AMD EPYC).", "melt, quench and vibrations of the glass with PET-MAD, 6 runs (88 atoms): 1,200 to 1,798 s each on 4 vCPUs (AMD EPYC).", "r²SCAN relaxation of the glass in our DFT code, 6 runs (88 atoms): 262 to 971 s each on 16 vCPUs (AMD EPYC, Intel Xeon).", "levels of the glass in our DFT code, once with HSE06 and twice with dielectric-dependent PBE0, 6 runs (88 atoms): 263 to 503 s each on 16 vCPUs (AMD EPYC, Intel Xeon).", "melt and quench of the insulator on the channel with PET-MAD, 10 runs (214 atoms): 664 to 1,320 s each on 16 vCPUs (AMD EPYC, Intel Xeon).", "r²SCAN relaxation of the stack in our DFT code, 10 runs (214 atoms): 333 to 560 s each on 16 vCPUs (AMD EPYC, Intel Xeon)."]}